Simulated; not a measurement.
{"formula": "CaIrF6", "space_group": "C2/m", "property": "one free layer's structure and bands, and the energy to peel it off the crystal", "method": {"name": "r²SCAN+rVV10, with HSE06 for the gap that is marked so", "program": "The DFT code, and the DFT code for the layer's spin–orbit coupling, in r²SCAN's locally collinear form", "known_error": "Layers with moments or a Hubbard U are all but untested against measurement, and in our tests of r²SCAN+rVV10 on others its exfoliation energies lay within the wide scatter of measurements for three crystals and 35% under the one measurement for a fourth, the gaps of 11 monolayers were on average a fifth narrower than tunnelling spectra give on a substrate (which itself narrows them), and the ionisation energies of three dichalcogenides were within 0.15 eV of the usual values on a substrate, so that with the narrow gaps their affinities came out 0.4 to 0.6 eV too large, while wide-gap BN's ionisation energy was 1.5 eV too small. Those tests were all without HSE06."}, "notes": ["The gap is called direct or indirect in the zone of the layer's magnetic cell.", "The layer's other figures leave out spin–orbit coupling.", "The free layer keeps the order of spins that it has within the crystal, and no other was tried.", "The shortest contact between the crystal's layers is F–F.", "The layer was relaxed with about 14 Å of vacuum between its images, keeping its symmetry, and wasn't tested for distortions or unstable vibrations. Its cell is converged to about 0.3% by its stress, with any steps made between relaxations in fixed cells.", "The space group and the ground state are the bulk crystal's, as are the sizes of the errors in the later notes, though their warnings about the method hold for the layer too.", "The remaining notes are on the crystal's structure and ground state.", "Without a U, the gap in r²SCAN+rVV10 of a compound with moments on an open d shell can be several times too narrow.", "The magnetic orders were compared without spin–orbit coupling, which is strong on Ir, and can change which is lowest.", "r²SCAN+rVV10 can choose the wrong magnetic order, or give one to a crystal that really has none."], "caution": "Some of these results are doubtful; see the notes after them.", "values": {"exfoliation_energy_meV_per_Å2": 23.1, "exfoliation_energy_meV_per_atom": 79, "exfoliation_energy_without_relaxing_the_layer_meV_per_Å2": 28.5, "layer_band_gap_eV": 0.59, "layer_gap_is_direct": true, "layer_valence_top_at": "Γ", "layer_conduction_bottom_at": "Γ", "layer_band_gap_hse06_eV": 2.2, "layer_band_gap_with_spin_orbit_eV": 0.87, "layer_ionisation_energy_eV": 7.18, "layer_electron_affinity_eV": 6.59, "layer_magnetic_order": "antiferromagnetic", "layer_thickness_between_outermost_nuclei_Å": 2.59, "layer_strain_when_freed_percent": {"least": -3.5, "greatest": 4.6}, "layer_spacing_in_the_crystal_Å": 3.86, "shortest_contact_between_layers_Å": 2.65}, "structure": {"free_layer": {"layer_group_in_its_standard_setting": "cmmm", "cell": {"a": 6.671, "b": 8.32, "gamma": 90.0}, "columns": ["element", "x", "y", "height_Å", "moment_within_its_sphere_μB"], "atoms": [["Ca", 0.0, 0.0, 0.0, 0.0], ["Ca", 0.5, 0.5, 0.0, 0.0], ["Ir", 0.0, 0.5, 0.0, 0.52], ["Ir", 0.5, 0.0, 0.0, -0.52], ["F", 0.2195, 0.5, -1.297, 0.02], ["F", 0.2805, 0.0, -1.297, -0.02], ["F", 0.7195, 0.0, -1.297, -0.02], ["F", 0.7805, 0.5, -1.297, 0.02], ["F", 0.0, 0.269, 0.0, 0.06], ["F", 0.0, 0.731, 0.0, 0.06], ["F", 0.5, 0.231, 0.0, -0.06], ["F", 0.5, 0.769, 0.0, -0.06], ["F", 0.2195, 0.5, 1.297, 0.02], ["F", 0.2805, 0.0, 1.297, -0.02], ["F", 0.7195, 0.0, 1.297, -0.02], ["F", 0.7805, 0.5, 1.297, 0.02]], "relaxed_in": "r²SCAN+rVV10"}, "bulk_crystal": {"cell": {"a": 5.486, "b": 7.718, "c": 5.103, "beta": 100.62}, "sites": [["Ca", "2a", 0, 0, 0], ["Ir", "2d", 0, 0.5, 0.5], ["F", "4i", 0.2197, 0, 0.6727], ["F", "8j", 0.1737, 0.3359, 0.7627]], "relaxed_in": "r²SCAN+rVV10", "starting_structure": "a calculated one from the Alexandria database"}}, "ground_state": {"method": "r²SCAN+rVV10", "program": "dft", "energy_above_hull_meV_per_atom": 23, "magnetic_order": "antiferromagnetic", "kind_of_order_is_decided_in_this_method": false}, "notes_on_the_results": {"notes": ["Where the edges lie is less sure than the gap, since other valleys may come close.", "In HSE06, by the DFT code, at the same positions and without spin–orbit coupling, the layer's gap is 2.20 eV. The crystal's gap in HSE06 is 2.15 eV.", "In the DFT code's r²SCAN+rVV10, the layer's gap is 0.87 eV with spin–orbit coupling and 0.61 eV without. The run with the coupling was started with the spins along the layer's normal.", "With spin–orbit coupling, Ir's spin density can point many ways within each atom, and r²SCAN has no unique form for that. The run with it takes the locally collinear form, which follows the spin's direction at each point. The gap and Ir's spin can depend strongly on that choice, and on the code. The projected form, which is the DFT code's default and takes only the spin along one axis, tends to give narrower gaps, and the multicollinear form wider ones. None is known to be the most accurate.", "With the coupling, the net spin within an Ir atom's sphere falls from 0.52 to 0.03 μB, while the integral of the spin density's size is 99% of that without it.", "The crystal's gap with spin–orbit coupling isn't given, since this calculation's run of it took the projected form.", "The cell given is the layer's magnetic one, with 2 times the area of its chemical cell.", "The remaining notes are on the crystal's structure and ground state.", "The crystal lies 23 meV per atom above another structure of this formula, one built by analogy with a form of CaRhF₆, in space group R-3.", "The magnetic order is undecided, since the lowest states are too close to rank with confidence.", "The gap depends on the order: in r²SCAN+rVV10 and on the same k-points, another state, with a net moment of 1.0 μB per formula unit, has a gap that is 0.17 eV narrower."]}, "run_times": {"this_property": ["r²SCAN+rVV10 single point, 51 runs (16 atoms, spin-polarised): from 10 s (20 k-points, cell with vacuum) to 63 s (200 k-points) on 16 vCPUs, summing to 21 min.", "r²SCAN+rVV10 relaxation in a fixed cell, 7 runs (16 atoms, 20 k-points, spin-polarised, cell with vacuum): from 11 s (4 steps) to 28 s (8 steps) on 16 vCPUs (AMD EPYC), summing to 2.1 min.", "r²SCAN+rVV10 single point with band energies, 4 runs (16 atoms, 20 k-points, spin-polarised, cell with vacuum): from 14 s (bands at 8 k-points) to 46 s (bands at 57 k-points) on 16 vCPUs, summing to 1.9 min.", "HSE06 single point with band energies (16 atoms, 8 k-points, bands at 1 k-point, spin-polarised, cell with vacuum): 23 s on 32 vCPUs (AMD EPYC).", "HSE06 single point with band energies (16 atoms, 40 k-points, bands at 1 k-point, spin-polarised): 24 s on 16 vCPUs (AMD EPYC).", "r²SCAN+rVV10 single point with band energies (16 atoms, 18 k-points, bands at 12 k-points, spin-polarised, cell with vacuum): 33 s on 16 vCPUs (Intel Xeon).", "r²SCAN+rVV10+SOC single point with band energies (16 atoms, 18 k-points, bands at 12 k-points, with a search for the band edges over many further k-points, cell with vacuum): 3.9 min on 16 vCPUs (Intel Xeon).", "Together these used 8.3 vCPU-hours."]}}